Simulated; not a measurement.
{"formula": "SrTiGeO5", "space_group": "P2_1/c", "property": "electronic permittivity and Born charges", "method": {"name": "HSE06 perturbation theory, with the ions held, on the structure from r²SCAN", "program": "dft", "known_error": "In our tests of HSE06 on 19 crystals without moments, the electronic permittivity was typically 2% from the measured one, and at worst 35% too low."}, "notes": ["Those differ slightly, which adds to the error of any difference between the runs, and can by itself fail a check.", "The indices and the reflectance, at normal incidence, hold well below the gap and above the vibrations, and the polarisability is by Clausius and Mossotti's relation. A single permittivity is a mean over directions, and the single index and the reflectance follow from the mean electronic permittivity. The principal indices are listed lowest first, and the birefringence is their spread.", "Tensors have x along a and y in the plane of a and b, and a Born tensor is that of the atom at its site's listed position, with a row for each direction of the field. An element's sites are numbered in the structure's order.", "The structure's stability wasn't tested in HSE06.", "The remaining notes are on the crystal's structure and ground state.", "In a wide-gap oxide of Ti, V, Nb, Ta, Mo or W, the gap in r²SCAN is typically 0 to 15% below the measured edge of absorption, by our tests."], "caution": "Some of these results are doubtful; see the notes after them.", "values": {"electronic_permittivity": 3.91, "refractive_index": 1.98, "principal_refractive_indices": [1.921, 1.943, 2.064], "birefringence": 0.143, "reflectance_below_the_gap": 0.108, "electronic_polarisability_Å3_per_formula_unit": 12.0, "electronic_permittivity_tensor": [[3.73, 0, -0.15], [0, 3.77, 0], [-0.15, 0, 4.22]], "born_charges_e": [{"site": "Sr", "mean": 2.51, "tensor": [[2.55, 0.03, 0.14], [-0.01, 2.68, 0], [0.14, -0.1, 2.3]]}, {"site": "Ti", "mean": 5.95, "tensor": [[5.48, 0.26, -1.18], [0.6, 5.0, 0.06], [-0.41, 0.76, 7.38]]}, {"site": "Ge", "mean": 3.63, "tensor": [[3.41, -0.05, 0.69], [0.03, 3.98, 0.01], [-0.14, 0.06, 3.49]]}, {"site": "O1", "mean": -2.3, "tensor": [[-3.0, 0.74, -0.83], [0.78, -2.09, 0.32], [-0.77, 0.35, -1.81]]}, {"site": "O2", "mean": -2.23, "tensor": [[-1.83, 0.21, 0.13], [0.13, -2.88, -0.67], [0.12, -0.66, -1.97]]}, {"site": "O3", "mean": -3.02, "tensor": [[-1.91, 0.1, 1.8], [0.05, -1.78, -0.12], [1.74, -0.24, -5.37]]}, {"site": "O4", "mean": -2.23, "tensor": [[-1.84, -0.26, 0.14], [-0.17, -2.78, 0.74], [0.16, 0.79, -2.07]]}, {"site": "O5", "mean": -2.32, "tensor": [[-2.86, -0.73, -0.89], [-0.83, -2.13, -0.4], [-0.84, -0.46, -1.96]]}]}, "structure": {"cell": {"a": 6.801, "b": 9.08, "c": 7.228, "beta": 113.48}, "sites": [["Sr", "4e", 0.2529, 0.0792, 0.2453], ["Ti", "4e", 0.2491, 0.7476, 0.988], ["Ge", "4e", 0.2489, 0.0635, 0.7482], ["O", "4e", 0.0546, 0.1842, 0.5843], ["O", "4e", 0.1499, 0.5457, 0.393], ["O", "4e", 0.2516, 0.6911, 0.7504], ["O", "4e", 0.3461, 0.5439, 0.1008], ["O", "4e", 0.4438, 0.1819, 0.9162]], "relaxed_in": "r²SCAN", "starting_structure": "a calculated one from the Materials Project"}, "ground_state": {"method": "r²SCAN", "program": "dft", "energy_above_hull_meV_per_atom": 0, "magnetic_order": "none"}, "notes_on_the_results": {"notes": ["The field's k-mesh was a little too coarse. So HSE06's response is corrected by two thirds of the change that r²SCAN shows from that mesh to a converged one, since HSE06's electronic permittivity changed by about that share in our tests. Uncorrected, the mean electronic permittivity is 3.87."]}, "run_times": {"this_property": ["HSE06 single point (32 atoms, 8 k-points): 22 s on 16 vCPUs (AMD EPYC).", "HSE06 DFPT permittivity and Born charges with their ground state (32 atoms, 8 k-points): 19 min on 16 vCPUs (AMD EPYC).", "r²SCAN DFPT permittivity and Born charges with their ground state (32 atoms, 8 k-points): 97 s on 16 vCPUs (AMD EPYC).", "r²SCAN DFPT permittivity and Born charges with their ground state (32 atoms, 24 k-points, further k-points of its own for the field's response): 62 s on 16 vCPUs (AMD EPYC).", "Together these used 6.0 vCPU-hours."]}}